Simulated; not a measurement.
{"formula": "Sr0.75La0.25Al4", "space_group": "I4/mmm", "property": "random alloy", "of": {"alloy": "Sr1-xLaxAl4", "x": 0.25}, "method": {"name": "r²SCAN on a special quasirandom cell of 80 atoms, at 0 K and without the entropy of mixing", "program": "The DFT code, and icet 4.0 for the arrangement", "known_error": "We have no test on such alloys, and in our tests on eight alloys of two metals, the mixing energy missed the measured or fitted one by 17 meV per atom on average, and by 48 in Cu–Au."}, "notes": ["In our tests two codes' mixing energies differed by up to 1.3 meV per atom, which here would be 0.03 eV in the interaction parameter.", "Neither end member was found to have moments, and the cell was calculated without spin.", "The cell holds only 4 La atoms, so it is a rough stand-in for a random alloy.", "The distances are means over each shared site's 16 nearest atoms.", "The formation energy is relative to fcc Sr (ferromagnetic in r²SCAN, unlike the real metal; the moments lower that metal by about 8 meV per Sr atom), double hcp La and fcc Al."], "values": {"mixing_energy_meV_per_atom": 1.9, "interaction_parameter_eV_per_shared_site": 0.051, "formation_energy_eV_per_atom": -0.289, "density_g_per_cm3": 3.15, "volume_Å3_per_atom": 21.97, "volume_above_vegards_law_percent": -0.1, "mean_nearest_neighbour_distances_Å": {"Sr–Al": 3.48, "La–Al": 3.47}}, "structure": {"cell": {"a": 4.444, "c": 11.124}, "sites": [[{"Sr": 0.75, "La": 0.25}, "2a", 0, 0, 0], ["Al", "4d", 0, 0.5, 0.25], ["Al", "4e", 0, 0, 0.3833]], "relaxed_in": "r²SCAN", "starting_structure": "one between the relaxed SrAl4 and LaAl4, both begun in the structure of SrAl4, which is a calculated one from the Materials Project"}, "ground_state": {"method": "r²SCAN", "program": "dft", "energy_above_hull_meV_per_atom": 2}, "notes_on_the_results": {"notes": ["The mixing energy takes the end members on the cell's own k-points, and would be 2.5 meV per atom with them on their usual meshes. In our tests on small cells of metals, the k-points left errors of up to 4 meV per atom in the mixing energy.", "The structure is the supercell's average, in SrAl4's symmetry, and the atoms lie up to 0.04 Å from its sites. A learned potential took the relaxation's first steps, and DFT finished it."]}, "run_times": {"this_property": ["The learned potential PET-MAD, first guess at the structure, which DFT may not use, 2 runs (5 atoms): 9 to 10 s each on 4 vCPUs.", "r²SCAN single point, 4 runs (5 atoms): from 4 s (864 k-points) to 11 s (75 k-points, spin-polarised) on 4 vCPUs, summing to 26 s.", "r²SCAN relaxation, 2 runs (5 atoms): 6 s (200 k-points, 6 steps) and 7 s (400 k-points, 4 steps) on 4 vCPUs.", "r²SCAN single point with band energies, 3 runs (5 atoms, 400 k-points): from 6 s (bands at 60 k-points) to 9 s (bands at 184 k-points) on 4 vCPUs, summing to 23 s.", "r²SCAN single point with band energies (5 atoms, 400 k-points, bands at 558 k-points): 6 s on 16 vCPUs (AMD EPYC).", "r²SCAN single point, 9 runs: from 5 s (5 atoms, 288 k-points, light settings) to 12 s (10 atoms, 144 k-points, spin-polarised, light settings) on 4 vCPUs (AMD EPYC), summing to 75 s.", "r²SCAN single point, 2 runs: 6 s (10 atoms, 144 k-points, spin-polarised, light settings) and 2.3 min (80 atoms, 4×4×4 k-mesh) on 16 vCPUs (AMD EPYC).", "r²SCAN relaxation, 2 runs (5 atoms): 10 s (400 k-points, 7 steps) and 12 s (864 k-points, 5 steps) on 4 vCPUs (AMD EPYC).", "r²SCAN relaxation (80 atoms, 3×3×3 k-mesh, 4 steps): 91 s on 16 vCPUs (AMD EPYC).", "r²SCAN single point with band energies (5 atoms, 400 k-points, bands at 184 k-points): 9 s on 4 vCPUs (AMD EPYC).", "The learned potential PET-MAD, relaxations of the shaken end members, with the choice of their supercell (80 atoms): 30 s on 4 vCPUs (AMD EPYC).", "icet and the learned potential PET-MAD, search for a special quasirandom structure, and its relaxation to start DFT from (80 atoms): 28 s on 4 vCPUs (AMD EPYC).", "Together these used 81 vCPU-minutes.", "Its runs, timed or not, include those on its pure end members."]}}